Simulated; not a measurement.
{"formula": "Fr2WI6", "space_group": "Fm-3m", "property": "a calculation that gave no result", "of": {"calculation": "magnetocrystalline anisotropy", "settings": {"functional": "r2SCAN", "self-consistent": false}}, "method": {"name": "magnetocrystalline anisotropy, for the crystal as relaxed in r²SCAN+U+rVV10 (U = 3 eV on W)", "program": "dft"}, "notes": ["The remaining notes are on the crystal's structure and ground state.", "Nearly all the compounds of Fr from which the hull is built are copies of like elements' compounds, so a missing competing phase is likelier than usual.", "The magnetic orders were compared without spin–orbit coupling, which is strong on W, and can change which is lowest.", "r²SCAN+U+rVV10 can choose the wrong magnetic order, or give one to a crystal that really has none."], "caution": "The crystal's structure or ground state is in some doubt; see the notes after the results.", "structure": {"cell": {"a": 11.55}, "sites": [["Fr", "8c", 0.25, 0.25, 0.25], ["W", "4a", 0, 0, 0], ["I", "24e", 0.241, 0, 0]], "relaxed_in": "r²SCAN+U+rVV10 (U = 3 eV on W)", "starting_structure": "a guess, made by putting other elements into another crystal's structure, with its cell estimated from like compounds, by learned potentials and a fit to DFT's volumes"}, "ground_state": {"method": "r²SCAN+U+rVV10", "program": "dft", "energy_above_hull_meV_per_atom": 5, "magnetic_order": "antiferromagnetic"}, "notes_on_the_results": {"notes": ["The anisotropy is not settled, since second variation couldn't be solved, and self-consistent runs alone aren't made for an order of so low a symmetry. The finest k-mesh has 24 points, with a smearing of 0.05 eV.", "The remaining notes are on the crystal's structure and ground state.", "The spins lie 8.2 Å or more apart and hardly couple, so they would be paramagnetic at all but the lowest temperatures.", "The ground state's band edges weren't searched for again with spin–orbit coupling, so its gap with that may be too wide.", "The gap in r²SCAN+U+rVV10 may be too narrow, but a U on Mo or W can also open a gap in a crystal that is really a metal."]}, "run_times": {"this_calculation": ["r²SCAN single point with force-theorem magnetic anisotropy, stopped by an error (18 atoms, 15 k-points, spin-polarised): 4.6 min on 16 vCPUs (AMD EPYC).", "r²SCAN single point, with its SCF unconverged (18 atoms, 15 k-points, spin-polarised): 6.4 min on 4 vCPUs (Intel Xeon).", "r²SCAN single point, 2 runs (18 atoms, spin-polarised): 98 s (15 k-points) and 2.3 min (24 k-points) on 16 vCPUs.", "pymatgen, Ewald sums of magnetic dipoles: 2 s on 4 vCPUs (AMD EPYC).", "Together these used 2.7 vCPU-hours."]}}